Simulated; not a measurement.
{"formula": "ScNpO4", "space_group": "Cmmm", "property": "orbital make-up of the electronic states", "method": {"name": "r²SCAN+U (U = 1 eV on Np), with Löwdin's projections of the states", "program": "dft", "known_error": "We haven't tested it with a U on an f shell, and without a U another choice of orbitals often changes a share by 10 to 60% of itself, and typically moves a centre by 0.1 eV, or by 0.3 for an early metal's d and 0.7 for a metal's p."}, "notes": ["The DFT code projects the states on free atoms' orbitals, made orthogonal by Löwdin's method, and our own script averages over energy, so counts and shares are approximate.", "A shell's centre is the mean energy of the middle 80% of its filled states, over all its element's atoms, and its marks are the means around their 10% and 90% points. Its count includes its share of the bonds, so a formally empty shell has one too.", "What a shell has below the lowest energy that is counted, as in the 2s bands of N, O and F, is left out, so its count can be short.", "Energies are from the valence-band top, and states are counted down to −12 eV. A shell may have gaps between its marks, so its centre is a mean and needn't be a level. Weight in a distant band can pull a mark far out, and the centre too.", "The U lowers the filled states of the shell that it acts on and raises the empty ones, so these figures depend on its size.", "In reality the 5f states of Np are much changed by spin–orbit coupling and by correlation, which are left out, so their figures are only a rough guide.", "The shares of the highest filled and the lowest empty state are means over any states that are degenerate with them. Those within 0.3 eV can differ, since a flatter band nearby can outweigh that state.", "The rest of the states lies in shells that aren't named, such as most elements' outer s, or in no orbital, as between the atoms. Most metals' empty p shells aren't projected on, so their neighbours' counts and shares take in part of that weight.", "The d shells of Sc and Np are wide enough to take in part of the neighbours' states, so their weight in the filled states can be too high.", "The remaining notes are on the crystal's structure and ground state.", "The ground state's moments on neptunium are the spins alone, without the orbital moments that spin–orbit coupling brings. The real moments on neptunium, and their order, may be quite different, or they may vanish.", "With spin–orbit coupling a gap in r²SCAN+U is usually too narrow, so it needn't be nearer the real one than the gap without.", "r²SCAN+U can choose the wrong magnetic order, or give one to a crystal that really has none."], "caution": "The crystal's structure or ground state is in some doubt; see the notes after the results.", "structure": {"cell": {"a": 6.746, "b": 6.852, "c": 3.455}, "sites": [["Sc", "2a", 0, 0, 0], ["Np", "2c", 0.5, 0, 0.5], ["O", "4h", 0.1942, 0, 0.5], ["O", "4i", 0, 0.3036, 0]], "relaxed_in": "r²SCAN+U (U = 1 eV on Np)", "starting_structure": "a calculated one from the Alexandria database"}, "values": {"filled_shells": {"Sc 3d": {"electrons_per_atom": 1.1, "centre_eV": -3.68, "lower_mark_eV": -4.8, "upper_mark_eV": -2.2}, "Np 6d": {"electrons_per_atom": 1.5, "centre_eV": -4.15, "lower_mark_eV": -5.1, "upper_mark_eV": -2.6}, "Np 5f": {"electrons_per_atom": 3.6, "centre_eV": -1.72, "lower_mark_eV": -3.7, "upper_mark_eV": -0.2}, "O 2p": {"electrons_per_atom": 4.7, "centre_eV": -3.16, "lower_mark_eV": -4.7, "upper_mark_eV": -1.7}}, "shares_within_0.3_eV_of_the_valence_band_top_percent": {"Np 5f": 74, "O 2p": 23, "Sc 3d": 1, "Np 6d": 1, "the rest": 2}, "shares_within_0.3_eV_of_the_conduction_band_bottom_percent": {"Np 5f": 85, "O 2p": 9, "Sc 3d": 3, "Np 6d": 1, "the rest": 2}, "shares_of_the_highest_filled_state_percent": {"Np 5f": 75, "O 2p": 22, "Sc 3d": 1, "the rest": 1}, "shares_of_the_lowest_empty_state_percent": {"Np 5f": 80, "O 2p": 11, "Sc 3d": 7, "the rest": 2}}, "ground_state": {"method": "r²SCAN+U", "program": "dft", "energy_above_hull_meV_per_atom": 48, "magnetic_order": "antiferromagnetic"}, "notes_on_the_results": {"notes": ["The remaining notes are on the crystal's structure and ground state.", "Another structure of this formula, one built by analogy with a form of ScPaO₄, in space group Fddd, lies 12 meV per atom below the crystal.", "An order of the f orbitals strains the crystal by up to 1.1% and shifts atoms by up to 0.04 Å, which is averaged out in the structure that is given.", "The electrons with a U may settle in several states, and this is the lowest that a search found in this cell. An order of f orbitals can distort a crystal far more here than it really does."]}, "run_times": {"this_property": ["r²SCAN+U single point with density of states (12 atoms, 126 k-points, 1,152-point k-mesh for the density of states, spin-polarised): 98 s on 16 vCPUs (Intel Xeon)."]}}